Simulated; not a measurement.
{"formula": "Nb3SeS3", "space_group": "P6_3/m", "property": "relaxed structure and formation energy", "method": {"name": "r²SCAN", "program": "dft", "known_error": "On compounds other than oxides and halides in our tests, it missed measured formation enthalpies by 0.06 eV per atom and volumes by 1.6% on average. Its competing phases and elements may have used any of our builds. Put on one zero, their energies agreed within 0.13 meV per atom in nine of ten, but about one magnetic run in fifty ended in another state."}, "notes": ["A learned potential took the relaxation's first steps, and DFT finished it. No distortion of lower symmetry was looked for, except any that an order of spins or orbitals brings, so the crystal may be unstable against one.", "The hull is built from a list of measured and predicted phases of these elements, in the same method. Most of those were relaxed by a learned potential and then loosely by DFT, which in a few left the potential's cell as it was.", "In our tests the cohesive energies of 22 transition metals missed by 0.4 eV per atom on average, and a compound carries its elements' errors in proportion.", "The states at the Fermi level are averaged over about 0.1 eV.", "The formation energy is relative to bcc Nb, trigonal Se and orthorhombic S₈.", "Our list of phases has no other structure of this formula, so none was compared."], "values": {"formation_energy_eV_per_atom": -1.2, "energy_above_hull_meV_per_atom": 38, "cohesive_energy_eV_per_atom": 5.58, "band_gap_eV": 0.0, "states_at_fermi_level_per_eV_per_atom": 0.44, "unenhanced_sommerfeld_coefficient_mJ_per_K2_per_mol_of_atoms": 1.04, "density_g_per_cm3": 5.24, "volume_Å3_per_atom": 20.55, "magnetic_order": "none", "dimensions_of_bonding": 3, "is_polar": false, "nearest_neighbours_Å": {"Nb–S": 2.47, "Nb–Se": 2.7}, "neighbours": {"Nb": "4 S (2 at 2.47, 1 at 2.50 and 1 at 2.68 Å), 2 Se at 2.70 Å and 2 Nb at 2.85 Å [NbS₄Se₂ octahedron, angles 78 to 110°]", "Se": "6 Nb at 2.70 Å", "S": "4 Nb (2 at 2.47, 1 at 2.50 and 1 at 2.68 Å)"}, "lowest_mixture_of_other_formulas": [{"formula": "Nb3S4", "space_group": "P6_3/m", "share_of_atoms": 0.667, "formation_energy_eV_per_atom": -1.303, "structure_is_from": "the Materials Project"}, {"formula": "Nb3Se3S", "space_group": "P6_3/m", "share_of_atoms": 0.333, "formation_energy_eV_per_atom": -1.109, "structure_is_by_analogy": true}], "energy_above_that_mixture_meV_per_atom": 38}, "structure": {"cell": {"a": 9.824, "c": 3.442}, "sites": [["Nb", "6h", 0.4799, 0.104, 0.25], ["Se", "2c", "1/3", "2/3", 0.25], ["S", "6h", 0.3517, 0.2891, 0.25]], "relaxed_in": "r²SCAN", "before_relaxation": {"source": "a calculated one, made by putting other elements into a structure from the Materials Project or the Crystallography Open Database and relaxing it with the learned potential PET-OMat", "space_group": "P6_3/m", "cell": {"a": 9.864, "c": 3.463}, "sites": [["Nb", "6h", 0.4793, 0.1041, 0.25], ["Se", "2c", "1/3", "2/3", 0.25], ["S", "6h", 0.3526, 0.2887, 0.25]]}}, "notes_on_the_results": {"notes": ["Through its 2 Se and 4 S, Nb shares faces with 2 Nb, edges with 4 Nb, and corners with 8 Nb (Nb–S/Se–Nb 128 to 135°).", "No lower state came from starting with parallel spins."]}, "run_times": {"relaxation_and_ground_state": ["The learned potential PET-MAD, first guess at the structure, which DFT may not use (14 atoms): 10 s on 4 vCPUs (Intel Xeon).", "r²SCAN single point, 4 runs (14 atoms): from 7 s (160 k-points, light settings) to 27 s (63 k-points, spin-polarised) on 4 vCPUs, summing to 55 s.", "r²SCAN single point (14 atoms, 160 k-points, spin-polarised, light settings): 12 s on 16 vCPUs (AMD EPYC).", "r²SCAN relaxation (14 atoms, 176 k-points, 6 steps): 16 s on 4 vCPUs (AMD EPYC 9R45).", "r²SCAN single point with band energies (14 atoms, 192 k-points, bands at 122 k-points): 28 s on 4 vCPUs (AMD EPYC 9R45).", "Together these used 10 vCPU-minutes."]}}